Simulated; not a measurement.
{"material": "amorphous Al₂O₃", "defect": "interstitial Br", "method": "These results are calculated by density functional theory, in the hybrid HSE06 unless a key names another functional. The film is modelled by 6 periodic cells, with no surface, which were chosen from 8 for a low energy and a wide gap. First the learned potential PET-MAD-S 1.6 quenched them from the melt at about 60 K/ps, with springs to keep hot anions from pairing. r²SCAN then aged each by keeping whichever of over 100 local disturbances lowered it, and r²SCAN+rVV10 relaxed it to zero stress. Plain r²SCAN then relaxed its atoms once more. Each site is a random hollow of a cell. The film only relaxes about the defect, and isn't melted or annealed with it, so an impurity that was there during growth may be bonded otherwise. The search can move the defect by a bond or more, and to another place at each charge. Our plane-wave PAW DFT code relaxed each charge at fixed volume and spin, first in r²SCAN (500 eV) from distorted starts and from the neighbouring charges' structures, and then in HSE06 (450 eV) from the best of those, at the k-point (¼, ¼, ¼), with Γ too for the band edges. Spin–orbit coupling and zero-point motion are left out. Charged cells have Kumagai and Oba's correction, and vertical levels that of Gake et al., both in our own code, with the film's dielectric constants from perturbation theory in r²SCAN, at Γ in one to three of its cells.", "known_error": "In our tests, mostly on vacancies, H and main-group guests in oxides and nitrides, a site's thermodynamic level in HSE06 moved by 0.05 eV in VASP at the same structures (root mean square), by 0.2 in a cell four times as large, and by 0.2 with 60% more starts, which moved a mean of six sites by 0.1. Most hardly moved, and a few by 1 eV or more. Those starts moved HSE06's vertical levels by 0.4 eV, and formation energies in both HSE06 and r²SCAN by 0.2, apart from two sites in Si₃N₄. Where we compared them, HSE06's gaps of such cells lay from about 1.5 eV under measured ones (SiO₂ and AlN) to about 1 over (Nb₂O₅), so whether a level near an edge is in a real film's gap isn't settled.", "check_against_measurements": "In HSE06, eleven vertical levels in amorphous oxides were 0.9 eV from measured absorption, photoemission and detrapping energies (root mean square), which misses our bar of 0.6, though an absorption also has the attraction that these leave out. The error in a change was 1.2 eV, against 2.1 for predicting none. HSE06's thermodynamic levels in two silicate glasses failed against redox potentials in melts: under 80% of pairs were in order, and changes were worse than predicting none. A melt compensates each charge and these cells don't, and the errors follow the defect's charge, by about 1 eV for each unit.", "definitions": "A level is the Fermi level at which two relaxed charges are equal in energy, whatever barrier lies between them. A vertical level keeps the atoms of its first charge, and has no attraction between electron and hole. Each method's edges are its own highest filled and lowest empty levels of the same cell with nothing added. They can be tail states, and they and the film's own traps can lie on the miscoordinated atoms that a fast quench leaves. U is the level at which a charge gains an electron less that at which it loses one. It is given only at sites where every carrier is on or beside the defect, so its mean needn't be the difference of the mean levels. A carrier counts as spread if under about half of it lies in a sphere of 15 atoms' volume. So small a cell can't hold a shallow, hydrogen-like state. A state with no unpaired electron is spin-restricted. Each method has its own state of each charge, which is the lowest that it found, except that one with a spread carrier has to be 0.7 eV lower to count, and one with a carrier trapped elsewhere 0.5 eV. Charges that weren't tried can be lower, as the film itself can trap further carriers. A bond is any contact within 0.45 Å of the covalent radii's sum that no third atom bridges at over 80°. Formation energies have the Fermi level at the method's own valence edge, and exchange atoms with solid Br₂. They leave out what the glass itself gained, where undoing the defect shows a gain. An atom's spin or share is that in its Voronoi cell.", "charges_tried": ["+1", "0", "−1"], "site": "4 of 6", "place_angstrom": [3.68, 6.7, 9.59], "the_host_cells_atoms_by_number_of_bonds_in_r2scan": {"Al": {"4": 21, "5": 19, "6": 4}, "O": {"2": 3, "3": 55, "4": 8}}, "structure_before_relaxing_made_from_the_r2scan_host": {"lattice_angstrom": [[10.424, -0.027, -0.093], [-0.027, 10.313, 0.183], [-0.093, 0.183, 10.787]], "positions_angstrom": {"Al1": [9.85, 7.89, 7.23], "Al2": [8.38, 10.27, 3.46], "Al3": [8.18, 6.14, 5.24], "Al4": [0.93, 5.05, 7.98], "Al5": [5.69, 5.9, 3.45], "Al6": [1.79, 2.8, 6.66], "Al7": [2.08, 7.62, 9.2], "Al8": [0.08, 8.21, 1.06], "Al9": [9.79, 3.28, 1.02], "Al10": [8.71, 2.98, 4.95], "Al11": [10.12, 2.55, 9.22], "Al12": [8.47, 6.77, 2.45], "Al13": [10.08, 0.54, 0.66], "Al14": [3.24, 4.98, 10.33], "Al15": [7.33, 9.26, 1.21], "Al16": [2.07, 2.69, 1.3], "Al17": [3.7, 8.1, 3.71], "Al18": [0.57, 10.31, 8.27], "Al19": [4.55, 8.71, 7.82], "Al20": [1.11, 3.77, 4.0], "Al21": [7.0, 4.53, 1.14], "Al22": [7.27, 2.22, 7.83], "Al23": [0.56, 6.94, 4.16], "Al24": [3.09, 0.66, 7.78], "Al25": [1.94, 8.87, 6.0], "Al26": [5.42, 0.74, 9.89], "Al27": [2.8, 9.81, 0.2], "Al28": [8.32, 0.25, 6.35], "Al29": [4.83, 7.76, 10.85], "Al30": [5.78, 5.76, 9.36], "Al31": [1.36, 9.85, 2.83], "Al32": [8.49, 5.01, 8.98], "Al33": [4.83, 2.98, 2.82], "Al34": [5.96, 4.3, 5.68], "Al35": [7.58, 2.14, 2.01], "Al36": [8.29, 9.9, 9.42], "Al37": [4.92, 10.07, 2.38], "Al38": [0.58, 5.84, 0.12], "Al39": [6.44, 8.54, 5.09], "Al40": [7.16, 7.53, 7.83], "Al41": [3.32, 6.19, 6.44], "Al42": [2.79, 5.4, 2.52], "Al43": [4.75, 3.17, 8.2], "Al44": [2.83, 1.24, 3.98], "O45": [5.56, 4.17, 3.92], "O46": [1.97, 10.01, 4.57], "O47": [4.52, 1.31, 3.33], "O48": [7.72, 4.46, 5.35], "O49": [6.88, 5.97, 2.14], "O50": [10.33, 3.52, 5.09], "O51": [4.58, 10.24, 8.76], "O52": [5.96, 8.41, 6.79], "O53": [3.22, 9.2, 2.4], "O54": [8.24, 1.85, 3.64], "O55": [3.39, 2.39, 7.51], "O56": [9.81, 0.73, 9.14], "O57": [4.82, 5.53, 5.99], "O58": [9.09, 9.28, 0.43], "O59": [5.7, 8.5, 1.32], "O60": [8.51, 8.28, 8.72], "O61": [3.24, 8.37, 10.4], "O62": [0.69, 3.5, 2.28], "O63": [7.19, 5.14, 10.3], "O64": [3.4, 7.29, 7.88], "O65": [0.7, 7.7, 10.39], "O66": [2.95, 3.34, 10.73], "O67": [8.33, 1.98, 6.3], "O68": [3.35, 9.64, 6.79], "O69": [8.52, 3.22, 8.68], "O70": [0.81, 8.07, 2.81], "O71": [9.85, 5.92, 7.98], "O72": [3.28, 3.71, 2.51], "O73": [7.43, 0.41, 7.87], "O74": [9.67, 6.57, 1.18], "O75": [8.33, 7.39, 6.39], "O76": [7.07, 5.76, 8.03], "O77": [0.75, 3.31, 8.11], "O78": [4.43, 4.73, 8.86], "O79": [4.77, 5.8, 0.14], "O80": [2.07, 4.93, 6.65], "O81": [6.86, 10.19, 10.44], "O82": [9.73, 9.74, 6.96], "O83": [2.08, 0.24, 9.22], "O84": [9.32, 6.28, 3.92], "O85": [8.41, 3.87, 1.92], "O86": [2.13, 5.55, 0.95], "O87": [8.74, 1.76, 0.73], "O88": [8.11, 8.49, 2.66], "O89": [1.13, 9.77, 0.95], "O90": [5.97, 3.09, 6.9], "O91": [7.7, 9.79, 5.05], "O92": [1.84, 5.76, 9.33], "O93": [1.09, 8.53, 7.98], "O94": [2.3, 2.68, 4.87], "O95": [6.9, 0.36, 2.12], "O96": [0.58, 2.12, 0.19], "O97": [2.08, 1.26, 2.37], "O98": [9.89, 4.59, 10.34], "O99": [0.5, 7.74, 5.73], "O100": [5.18, 9.02, 3.98], "O101": [2.96, 7.53, 5.2], "O102": [1.43, 1.04, 6.93], "O103": [5.89, 2.27, 9.2], "O104": [5.72, 7.63, 9.23], "O105": [1.58, 5.5, 3.81], "O106": [10.02, 0.15, 2.51], "O107": [4.37, 0.39, 0.47], "O108": [6.69, 6.85, 4.54], "O109": [6.06, 3.04, 1.57], "O110": [4.11, 6.49, 2.99], "Br111": [3.68, 6.7, 9.59]}}, "gap_in_hse06_ev": 5.44, "gap_in_r2scan_ev": 4.34, "levels": [{"charges": "+1/0", "above_valence_edge_in_hse06_ev": 2.16, "below_conduction_edge_in_hse06_ev": 3.28, "above_valence_edge_in_r2scan_ev": 1.14}, {"charges": "0/−1", "above_valence_edge_in_hse06_ev": 1.56, "below_conduction_edge_in_hse06_ev": 3.87, "above_valence_edge_in_r2scan_ev": 0.84}, {"charges": "+1/−1", "above_valence_edge_in_hse06_ev": 1.86, "below_conduction_edge_in_hse06_ev": 3.58, "above_valence_edge_in_r2scan_ev": 0.99}], "vertical_levels": [{"from_charge": "+1", "to_charge": "0", "above_valence_edge_in_hse06_ev": 5.19, "below_conduction_edge_in_hse06_ev": 0.25}, {"from_charge": "0", "to_charge": "+1", "above_valence_edge_in_hse06_ev": -0.47, "below_conduction_edge_in_hse06_ev": 5.9, "notes_on_hse06": ["Here it lies within the valence band."]}, {"from_charge": "0", "to_charge": "−1", "above_valence_edge_in_hse06_ev": 3.29, "below_conduction_edge_in_hse06_ev": 2.14}, {"from_charge": "−1", "to_charge": "0", "above_valence_edge_in_hse06_ev": 0.27, "below_conduction_edge_in_hse06_ev": 5.17}], "u_by_charge_in_hse06_ev": {"0": -0.59}, "states_in_hse06": [{"charge": "+1", "unpaired_electrons": 0, "carriers": "on or beside the defect", "lowest_of_the_charges_tried_at_fermi_levels": "below 1.86 eV", "formation_energy_in_r2scan_ev": 3.03, "correction_included_in_hse06_ev": 0.39, "bonds_of_the_added_Br": "O at 1.80, Al at 2.61, Al at 2.78 Å", "new_bonds_between_anions": ["O64–Br111 at 1.80 Å"], "other_minima": [{"uncorrected_energy_over_this_in_hse06_ev": 0.2, "unpaired_electrons": 0}], "unpaired_electrons_tried_in_either_method": [0, 2], "starts": {"HSE06": 2, "r²SCAN": 22}, "largest_force_ev_per_angstrom": 0.03, "relaxed_positions_of_atoms_that_moved_over_0.15_angstrom": {"Al5": [5.58, 5.78, 3.57], "Al7": [1.86, 7.64, 9.5], "Al8": [0.02, 8.28, 1.31], "Al10": [8.85, 2.9, 4.94], "Al12": [8.32, 6.76, 2.63], "Al13": [10.13, 0.59, 0.83], "Al17": [3.74, 8.06, 3.5], "Al19": [5.45, 10.07, 7.34], "Al20": [1.34, 2.81, 3.69], "Al25": [1.97, 8.74, 5.84], "Al26": [5.44, 0.9, 9.97], "Al31": [1.49, 9.98, 2.93], "Al33": [4.79, 2.87, 2.7], "Al34": [5.97, 4.15, 5.5], "Al38": [0.4, 5.86, 0.44], "Al41": [2.92, 5.72, 5.43], "Al44": [3.48, 1.0, 4.7], "O45": [5.74, 3.94, 3.75], "O46": [2.2, 10.02, 4.64], "O50": [10.6, 2.97, 4.92], "O51": [4.59, 10.42, 8.81], "O52": [6.06, 8.53, 6.76], "O55": [3.24, 2.54, 7.7], "O56": [9.74, 0.71, 8.97], "O57": [4.64, 5.34, 5.34], "O62": [0.69, 3.61, 2.17], "O64": [3.28, 8.92, 7.08], "O65": [0.58, 7.68, 10.67], "O68": [4.37, 10.99, 6.33], "O70": [0.86, 8.14, 2.95], "O73": [7.12, 0.42, 7.62], "O74": [9.6, 6.61, 1.43], "O78": [4.44, 4.89, 8.78], "O80": [1.97, 4.78, 6.56], "O93": [0.93, 8.45, 8.24], "O94": [2.62, 2.54, 4.95], "O97": [1.86, 1.47, 2.51], "O99": [0.57, 7.64, 5.82], "O101": [2.92, 7.49, 4.94], "O102": [1.59, 0.89, 6.87], "O104": [5.96, 7.58, 9.41], "O105": [1.75, 5.52, 3.98], "Br111": [3.63, 7.25, 7.63]}}, {"charge": "0", "unpaired_electrons": 1, "carriers": "on or beside the defect", "formation_energy_in_r2scan_ev": 4.17, "bonds_of_the_added_Br": "Al at 2.60, Al at 2.65 Å", "atoms_with_most_spin": [{"atom": "Br111", "spin": 0.53}, {"atom": "O64", "spin": 0.32, "from_the_added_atom_angstrom": 2.4, "bonds": "Al at 1.77, Al at 1.84, Al at 2.01 Å"}], "unpaired_electrons_tried_in_either_method": [1], "starts": {"HSE06": 1, "r²SCAN": 24}, "largest_force_ev_per_angstrom": 0.011, "relaxed_positions_of_atoms_that_moved_over_0.15_angstrom": {"Al5": [5.58, 5.77, 3.58], "Al7": [1.9, 7.64, 9.48], "Al8": [0.01, 8.28, 1.29], "Al12": [8.34, 6.76, 2.62], "Al17": [3.75, 8.08, 3.47], "Al19": [4.96, 9.84, 7.1], "Al20": [1.31, 2.8, 3.72], "Al24": [2.98, 0.73, 7.97], "Al25": [2.02, 8.79, 5.85], "Al31": [1.42, 10.01, 2.94], "Al33": [4.79, 2.9, 2.62], "Al34": [5.95, 4.09, 5.48], "Al38": [0.44, 5.85, 0.43], "Al41": [2.95, 5.79, 5.48], "Al44": [3.53, 1.02, 4.58], "O45": [5.73, 3.92, 3.72], "O46": [2.19, 10.05, 4.61], "O47": [4.53, 1.25, 3.1], "O50": [10.55, 3.0, 4.9], "O51": [4.6, 10.48, 8.68], "O52": [6.07, 8.54, 6.72], "O55": [3.28, 2.46, 7.68], "O57": [4.65, 5.31, 5.32], "O62": [0.68, 3.63, 2.2], "O64": [3.18, 9.37, 7.05], "O65": [0.63, 7.68, 10.68], "O68": [4.73, 11.05, 5.93], "O70": [0.83, 8.16, 2.96], "O74": [9.61, 6.6, 1.43], "O80": [1.98, 4.77, 6.57], "O93": [0.94, 8.44, 8.25], "O94": [2.59, 2.5, 4.96], "O97": [1.86, 1.48, 2.53], "O99": [0.61, 7.68, 5.82], "O101": [3.01, 7.57, 4.97], "O104": [5.96, 7.56, 9.39], "O105": [1.77, 5.61, 4.02], "O109": [6.04, 3.0, 1.38], "Br111": [3.67, 7.11, 7.66]}}, {"charge": "−1", "unpaired_electrons": 0, "lowest_of_the_charges_tried_at_fermi_levels": "above 1.86 eV", "formation_energy_in_r2scan_ev": 5.01, "correction_included_in_hse06_ev": -0.02, "bonds_of_the_added_Br": "Al at 2.52, Al at 2.53 Å", "unpaired_electrons_tried_in_either_method": [0], "starts": {"HSE06": 1, "r²SCAN": 15}, "largest_force_ev_per_angstrom": 0.031, "relaxed_positions_of_atoms_that_moved_over_0.15_angstrom": {"Al5": [5.58, 5.78, 3.59], "Al7": [1.96, 7.64, 9.42], "Al8": [0.03, 8.27, 1.25], "Al10": [8.84, 2.9, 4.88], "Al12": [8.37, 6.75, 2.58], "Al17": [3.74, 8.09, 3.45], "Al19": [4.88, 9.82, 7.05], "Al20": [1.38, 2.79, 3.72], "Al24": [2.92, 0.75, 7.94], "Al25": [2.06, 8.8, 5.85], "Al31": [1.41, 10.01, 2.91], "Al33": [4.75, 2.89, 2.62], "Al34": [5.96, 4.07, 5.46], "Al38": [0.5, 5.85, 0.35], "Al41": [2.98, 5.83, 5.56], "Al44": [3.59, 0.96, 4.63], "O45": [5.73, 3.91, 3.7], "O46": [2.2, 10.03, 4.55], "O47": [4.5, 1.24, 3.07], "O50": [10.58, 3.01, 4.88], "O51": [4.58, 10.48, 8.65], "O52": [6.07, 8.56, 6.72], "O53": [3.23, 9.26, 2.23], "O55": [3.3, 2.45, 7.64], "O57": [4.66, 5.3, 5.31], "O64": [3.09, 9.7, 6.92], "O65": [0.69, 7.69, 10.65], "O68": [4.97, 11.01, 5.81], "O72": [3.18, 3.67, 2.64], "O74": [9.64, 6.59, 1.37], "O80": [1.97, 4.76, 6.56], "O83": [2.03, 0.17, 9.34], "O93": [0.94, 8.44, 8.23], "O94": [2.61, 2.42, 5.0], "O97": [1.84, 1.47, 2.5], "O99": [0.62, 7.7, 5.81], "O100": [5.21, 8.96, 3.83], "O101": [3.05, 7.59, 4.97], "O102": [1.31, 1.11, 7.11], "O104": [5.97, 7.54, 9.39], "O105": [1.77, 5.64, 4.06], "O109": [6.02, 3.0, 1.38], "Br111": [3.68, 7.05, 7.65]}}]}